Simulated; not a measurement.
{"formula": "Cu2InAlSeS3", "space_group": "P1", "property": "piezoelectric response", "method": {"name": "r²SCAN, from the Berry phases and stresses of strained cells, the Born charges and the vibrations at Γ, at 0 K", "program": "dft", "known_error": "In our tests of r²SCAN on three crystals like wurtzite, d₃₃ was 2 to 20% from the measured one, and a soft crystal's coefficients, or those whose electrons' and atoms' parts largely cancel, can be much further off."}, "notes": ["The coefficients are the independent ones of one domain, in Voigt's notation, with x along a and y in the plane of a and b. e is for a held strain, and d for a free crystal.", "The remaining notes are on the crystal's structure and ground state.", "r²SCAN puts Cu's and Ag's filled d levels too high, so such a compound's gap is typically 0.6 to 1.1 eV too narrow, and can close."], "values": {"largest_longitudinal_e_C_per_m2": 0.26, "largest_longitudinal_d_pC_per_N": 3.0, "largest_shear_d_pC_per_N": 5.2, "size_of_hydrostatic_d_pC_per_N": 0.5, "largest_longitudinal_g_mV_m_per_N": 34.4, "largest_thickness_coupling_k2_percent": 0.6, "largest_shear_thickness_coupling_k2_percent": 1.3, "largest_clamped_film_e31f_C_per_m2": 0.22, "largest_harvesting_figure_GPa": 0.5, "e_C_per_m2": {"e11": -0.01, "e12": 0.0, "e13": -0.03, "e14": 0.17, "e15": -0.01, "e16": -0.04, "e21": -0.06, "e22": -0.04, "e23": -0.03, "e24": 0.0, "e25": 0.18, "e26": 0.01, "e31": 0.01, "e32": 0.0, "e33": 0.0, "e34": 0.0, "e35": -0.01, "e36": 0.21}, "d_pC_per_N": {"d11": 0.0, "d12": 0.3, "d13": -0.5, "d14": 4.1, "d15": -0.4, "d16": -1.0, "d21": -0.5, "d22": -0.3, "d23": 0.3, "d24": 0.0, "d25": 4.3, "d26": 0.2, "d31": 0.3, "d32": -0.2, "d33": 0.0, "d34": -0.1, "d35": -0.2, "d36": 5.2}}, "structure": {"cell": {"a": 5.475, "b": 5.48, "c": 6.693, "alpha": 113.85, "beta": 114.16, "gamma": 90.2}, "sites": [["Cu", "1a", 0, 0, 0], ["Cu", "1a", 0.2052, 0.7333, 0.4714], ["In", "1a", 0.7319, 0.26, 0.4843], ["Al", "1a", 0.4743, 0.516, 0.9921], ["Se", "1a", 0.5916, 0.1204, 0.7517], ["S", "1a", 0.1283, 0.6495, 0.753], ["S", "1a", 0.3371, 0.392, 0.2228], ["S", "1a", 0.8527, 0.8568, 0.2224]], "relaxed_in": "r²SCAN", "starting_structure": "a calculated one from the Open Quantum Materials Database"}, "ground_state": {"method": "r²SCAN", "program": "dft", "energy_above_hull_meV_per_atom": 25, "magnetic_order": "none"}, "notes_on_the_results": {"notes": ["Elastic constants, with the atoms free and no field: C₁₁ = 100, C₁₂ = 62.3, C₁₃ = 64.8, C₂₂ = 101, C₂₃ = 64.8, C₃₃ = 102, C₄₄ = 42.0, C₅₅ = 42.8 and C₆₆ = 41.1 GPa, among others.", "The longitudinal e is largest in size along (x, y, z) = (−0.59, −0.59, 0.56), at +0.26 C/m². Of that, −0.64 comes from the electrons with the atoms held, and +0.90 from the atoms' shifts.", "A plate's most nearly longitudinal thickness vibration has a coupling k² of up to 0.6%, with the plate's normal along (x, y, z) = (−0.60, −0.60, 0.54). Along it, the static permittivity with the cell held is 9.8, and the stiffness against stretching is 133 GPa. A shear thickness vibration's k² is up to 1.3%, with the normal along (x, y, z) = (−0.75, 0.00, 0.67). Its motion is along (x, y, z) = (−0.01, 1.00, −0.01), with an e of 0.21 C/m² in size and a stiffness at zero field of 40.8 GPa. The static permittivity along that normal is 9.9.", "In a film that its substrate holds in the plane, the transverse coefficient e₃₁,f, which is the charge on its faces for a stretch in the plane, is up to 0.22 C/m² in size, with the film's normal along (x, y, z) = (−0.03, 0.00, 1.00). With that normal, e₃₁,f is +0.22 C/m² for a stretch along (x, y, z) = (0.72, 0.70, 0.02), against −0.21 for one across that. Of the +0.22, −0.60 comes from the electrons with the atoms held, and +0.82 from the atoms' shifts. The harvesting figure e₃₁,f²/ε is up to 0.5 GPa, with the normal along (x, y, z) = (−0.03, 0.00, 1.00), where the film's relative permittivity is 10.1.", "In size, the largest longitudinal d is 3.0 pC/N, along (x, y, z) = (−0.61, 0.61, 0.51). The largest voltage coefficient g of a plate with electrodes on its faces, which is d over the free crystal's permittivity, both along its normal, is 34.4 mV m/N, along (x, y, z) = (−0.61, 0.61, 0.50). The largest shear coefficient of any cut is 5.2 pC/N in size, with the field along (x, y, z) = (−0.05, 0.00, 1.00), and the shear in the plane normal to the field. The hydrostatic coefficient, which is the polarisation that an equal pressure on all sides gives, is 0.5 pC/N in size."]}, "run_times": {"this_property": ["r²SCAN DFPT Γ-point phonons, permittivity and Born charges with their ground state (8 atoms, 150 k-points, 448-point k-mesh for the density and further k-points of its own for the field's response): 2.3 min on 16 vCPUs (AMD EPYC).", "r²SCAN single point with Berry-phase polarisation, 13 runs (8 atoms, 180 k-points): 48 to 80 s each on 4 vCPUs, summing to 15 min.", "Together these used 97 vCPU-minutes."]}}